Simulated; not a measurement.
{"formula": "ScSnO2", "space_group": "R-3m", "property": "Mössbauer parameters", "of": {"nucleus": "119Sn"}, "method": {"name": "r²SCAN", "program": "dft", "known_error": "In our tests its isomer shifts missed 27 measured ones by 0.12 mm/s on average, and its splittings were typically a quarter off, and too large for tin(II)."}, "notes": ["The parameters are for atoms at rest. Velocities are for the γ ray of 23.87 keV. The splitting has the sign of eQVzz, for the excited level's tabulated quadrupole moment Q of −132 mb (Stone, IAEA, INDC(NDS)-0833, 2021).", "The isomer shift is against CaSnO₃ or SnO₂, from the density at the nucleus by a straight line that is fitted to the measured shifts of 27 sites. How well it ranks similar crystals hasn't been tested.", "Spin–orbit coupling is left out, which can move the gradients at and beside Sn. In our tests it moved some heavy elements' by next to nothing, and Bi's in Bi₂Se₃ by over half."], "values": {"sites": {"Sn": {"isomer_shift_mm_per_s": 2.8, "quadrupole_splitting_mm_per_s": -1.14, "Vzz_1e21_V_per_m2": 13.7, "asymmetry": 0, "Vzz_axis": "along c (towards a neighbouring O)"}}}, "structure": {"cell": {"a": 3.204, "c": 20.072}, "sites": [["Sc", "3a", 0, 0, 0], ["Sn", "3b", 0, 0, 0.5], ["O", "6c", 0, 0, 0.3855]], "relaxed_in": "r²SCAN", "starting_structure": "a calculated one from the Alexandria database"}, "ground_state": {"method": "r²SCAN", "program": "dft", "energy_above_hull_meV_per_atom": 124, "magnetic_order": "none"}, "notes_on_the_results": {"notes": ["By Löwdin's projections, Sn's valence shell holds 1.56 s and 1.95 p electrons, of which the p orbital along the axis of Vzz holds 0.44 electrons, and the two across it 0.75 each on average. These counts move charge from anions to cations, so they compare only between sites with like neighbours, and to about 0.03 electron. In our tests such counts followed large changes of a gradient, but not always those of about 10%. In a few test crystals an s electron was worth about +3.6 mm/s of shift, and a p electron −0.4."]}, "run_times": {"this_property": ["r²SCAN single point with electric field gradients (4 atoms, 17,150 k-points): 13 s on 16 vCPUs (AMD EPYC).", "r²SCAN single point with electric field gradients (4 atoms, 6,250 k-points): 23 s on 4 vCPUs (AMD EPYC).", "r²SCAN single point (4 atoms, 4,096 k-points): 18 s on 4 vCPUs (AMD EPYC).", "Together these used 6.2 vCPU-minutes."]}}